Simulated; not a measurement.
{"formula": "Pd2SnSb", "space_group": "Pmma", "property": "optical response and colour of a metal", "method": {"name": "r²SCAN", "program": "dft", "known_error": "In our tests on 21 metals, its reflectance near 633 nm missed the measured one by 4 percentage points in the median, but by 19 to 28 in copper, TiN and AuAl₂, and in an earlier test by 38 in VN."}, "notes": ["The spectrum is that of independent particles, without local fields or spin–orbit coupling. The free electrons' damping isn't calculated, but taken as 0.1 eV. The transitions between bands are smeared by 0.1 eV, and their lifetimes, which would smooth peaks and dips, are left out.", "A reflectance is a flat surface's at normal incidence, and the colour is that of its mirror reflection in daylight. They and ε are means over polarisations. The film is free-standing and has that mean ε, and the sunlight is AM1.5G. The sphere is far smaller than the wavelength, and a value for a range is a mean over photon energy.", "The lowest plasmon is taken as the first energy at which ε₁ rises through zero with an ε₂ under 2, or under 5 if that zero is sharp. The strongest peak of energy loss can lie far higher. Over 8 eV ε₁ often grazes zero, so the plasmon can be many eV wide, and another zero could have counted. Its energy hasn't been tested against measurement."], "structure": {"cell": {"a": 5.692, "b": 4.076, "c": 7.005}, "sites": [["Pd", "2a", 0, 0, 0], ["Pd", "2d", 0, 0.5, 0.5], ["Sn", "2e", 0.25, 0, 0.3365], ["Sb", "2f", 0.25, 0.5, 0.8325]], "relaxed_in": "r²SCAN", "starting_structure": "a calculated one from the Open Quantum Materials Database"}, "values": {"unscreened_plasma_energy_of_free_electrons_eV": 6.25, "least_unscreened_plasma_energy_over_polarisations_eV": 5.98, "polarisation_of_plasmon_and_onset": "none, as they are those of the mean ε", "lowest_plasmon_eV": 14.62, "interband_onset_eV": null, "reflectance_percent": {"450 nm": 55, "550 nm": 68, "633 nm": 69, "650 nm": 68}, "permittivity_at_633_nm": {"ε1": -13, "ε2": 17}, "interband_ε2": {"0.5 eV": 58, "0.75 eV": 48, "1 eV": 40, "1.25 eV": 28, "1.5 eV": 20, "2 eV": 15, "3 eV": 8.3, "5 eV": 6.5}, "plasmonic_quality_−ε1/ε2_at_633_nm": 0.78, "colour_CIELAB": {"L*": 86, "a*": -4, "b*": 11, "C*": 11}, "sunlight_absorbed_by_an_opaque_piece_percent": 30, "daylight_through_a_10_nm_film_percent": 29, "width_of_hyperbolic_range_eV": 0.0, "absorption_of_a_small_sphere_in_water_um2_per_um3": {"400 to 700 nm": 21, "700 to 1350 nm": 4.6}, "mean_interband_ε2_from_800_to_2500_nm": 38}, "ground_state": {"method": "r²SCAN", "program": "dft", "energy_above_hull_meV_per_atom": 0, "magnetic_order": "none"}, "notes_on_the_results": {"notes": ["The free electrons' plasma energy is 6.25 eV (6.1 along a, 6.6 along b and 6.0 along c). With the transitions between bands, the lowest plasmon lies at 14.62 eV, where the mean ε₁ rises through zero and ε₂, with the free electrons' part, is 1.1.", "The mean ε₂ of the transitions between bands is already over 1 at 0.3 eV, the lowest energy that is looked at, so no onset is given. A clear window, in which it stays under 1 just above the plasmon, is looked for only where the plasmon lies under 5 eV.", "At 633 nm, by axis, ε is −0.68 + 18i along a, −19 + 17i along b and −19 + 15i along c. Depending on the polarisation, it reflects 53% along a, 76% along b and 78% along c, a contrast of 25 points.", "The absorption of a small sphere of it in water has no strong, clear peak between 0.5 and 5 eV, but rises to 77 μm² per μm³ by 5 eV. The sphere's plasmon needs ε₁ near −3.5 and a small ε₂.", "From 3.19 eV to 4.12 eV, ε₁ is negative for one polarisation and positive for another, and that is the widest of several such stretches. But to count as hyperbolic it has to be larger in size than ε₂ in both, and no such range is 0.05 eV wide. Within that stretch it comes nearest at 3.76 eV, where ε is 1.5 + 9.5i along a, −2.4 + 7.9i along b and −3.0 + 7.6i along c.", "The remaining notes are on the crystal's structure and ground state.", "The crystal's relaxation began in space group Pmc2_1 with 8 atoms in the primitive cell, and ended within 0.03 Å of the higher symmetry of space group Pmma."]}, "run_times": {"this_property": ["r²SCAN single point with independent-particle optics (8 atoms, 360 k-points, 180-point k-mesh for the optics, 135 bands, k·p interpolation between the k-points): 3.4 min on 4 vCPUs (Intel Xeon)."]}}